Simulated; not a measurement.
{"formula": "HfAuGa", "space_group": "P-6m2", "property": "Seebeck coefficient against doping and temperature", "of": {"carriers": "electrons"}, "method": {"name": "Boltzmann equation at a constant relaxation time, on r²SCAN's bands with spin–orbit coupling", "program": "The DFT code and BoltzTraP2 26.3.1", "known_error": "In our tests on six undoped semimetals at 300 K, it had the wrong sign in four, and missed the measured coefficients by 9 to 177 μV/K. In later tests with the DFT code on ScAs and WSi₂, whose bands overlap by over 1 eV, it had the right signs, and missed their small coefficients by up to 7 μV/K. Our only test on a doped crystal whose bands overlap by over 0.1 eV in r²SCAN was Cu₃SbSe₄, which is really a semiconductor, and there it missed measured coefficients by up to 340 μV/K."}, "notes": ["Each mass is that of one parabolic band with as many electrons and the same conductivity or Seebeck coefficient. Those are of the electrons alone, and count the undoped crystal's own among them.", "The values without an axis are for grains of all orientations side by side.", "While one sign of carrier conducts, the coefficient depends on how the relaxation time changes with energy, and not on its length. The second set of values has scattering in proportion to the density of states, which in doped crystals missed measurements by more, nearly always falling short, and sometimes had the wrong sign. Among undoped semimetals it had the measured sign in CoSi, NbP, NbAs, TaAs and ScAs, but on r²SCAN's bands not in Fe₂VAl.", "Doping only moves the Fermi level in the static crystal's bands, which is crude at 10²¹ per cm³. Phonon drag and polarons are left out, and whether the crystal can be so doped or so heated isn't calculated.", "The remaining notes are on the crystal's structure and ground state.", "A real form can lie above another if it is made at high pressure or temperature. DFT can also misrank two forms, as r²SCAN puts rutile above anatase, and hcp Co above bcc."], "caution": "Some of these results are doubtful; see the notes after them.", "values": {"net_doping_per_cm3": [1e+18, 1e+19, 1e+20, 1e+21], "seebeck_coefficient_microvolt_per_K": {"300 K": [-16, -16, -16, -14], "600 K": [-17, -18, -18, -21], "900 K": [-14, -14, -15, -21]}, "seebeck_coefficient_with_scattering_by_density_of_states_microvolt_per_K": {"300 K": [70, 69, 62, 11], "600 K": [98, 98, 98, 77], "900 K": [86, 86, 88, 91]}, "seebeck_coefficient_by_axis_microvolt_per_K": {"a": {"300 K": [-5, -5, -5, -3], "600 K": [0, 0, 0, -1], "900 K": [8, 8, 8, 5]}, "c": {"300 K": [-49, -49, -48, -39], "600 K": [-70, -71, -71, -65], "900 K": [-80, -80, -80, -79]}}, "conductivity_over_relaxation_time_1e18_per_ohm_m_s": {"300 K": [110, 110, 110, 120], "600 K": [110, 110, 110, 120], "900 K": [110, 110, 110, 120]}, "conductivity_over_relaxation_time_by_axis_1e18_per_ohm_m_s": {"a": {"300 K": [120, 120, 120, 130], "600 K": [120, 120, 120, 130], "900 K": [130, 130, 130, 130]}, "c": {"300 K": [82, 82, 85, 110], "600 K": [83, 83, 86, 110], "900 K": [85, 85, 88, 110]}}, "undoped_seebeck_coefficient_microvolt_per_K": {"300 K": -16, "600 K": -17, "900 K": -14}, "undoped_seebeck_coefficient_with_scattering_by_density_of_states_microvolt_per_K": {"300 K": 70, "600 K": 98, "900 K": 86}, "undoped_seebeck_coefficient_by_axis_microvolt_per_K": {"a": {"300 K": -5, "600 K": 0, "900 K": 8}, "c": {"300 K": -49, "600 K": -70, "900 K": -80}}, "undoped_conductivity_over_relaxation_time_1e18_per_ohm_m_s": {"300 K": 110, "600 K": 110, "900 K": 110}, "undoped_conductivity_over_relaxation_time_by_axis_1e18_per_ohm_m_s": {"a": {"300 K": 120, "600 K": 120, "900 K": 130}, "c": {"300 K": 82, "600 K": 83, "900 K": 85}}, "undoped_carriers_of_each_sign_per_cm3": {"300 K": 1e+21, "600 K": 1.1e+21, "900 K": 1.2e+21}, "fermi_level_above_the_conduction_band_bottom_eV": {"300 K": [0.07, 0.07, 0.08, 0.12], "600 K": [0.06, 0.06, 0.06, 0.12], "900 K": [0.03, 0.04, 0.04, 0.1]}, "conductivity_mass_in_electron_masses": {"300 K": [1.0, 1.0, 1.0, 1.1], "600 K": [1.1, 1.1, 1.1, 1.2], "900 K": [1.2, 1.2, 1.2, 1.3]}, "seebeck_mass_in_electron_masses": {"300 K": [3.5, 3.5, 3.5, 2.9], "600 K": [3.0, 3.0, 3.0, 2.7], "900 K": [2.7, 2.7, 2.6, 2.5]}, "highest_power_factor_over_relaxation_time_1e10_W_per_m_K2_s": {"300 K": 2.9, "600 K": 5.3, "900 K": 5.1}, "doping_at_that_power_factor_per_cm3": {"300 K": 4e+20, "600 K": 1e+21, "900 K": 1e+21}, "seebeck_coefficient_at_that_power_factor_microvolt_per_K": {"300 K": -16, "600 K": -21, "900 K": -21}, "overlap_of_these_bands_eV": 0.77}, "structure": {"cell": {"a": 4.323, "c": 6.715}, "sites": [["Hf", "1a", 0, 0, 0], ["Hf", "1b", 0, 0, 0.5], ["Au", "2h", "1/3", "2/3", 0.2114], ["Ga", "2i", "2/3", "1/3", 0.2919]], "relaxed_in": "r²SCAN", "starting_structure": "a calculated one from the Materials Project"}, "ground_state": {"method": "r²SCAN", "program": "dft", "energy_above_hull_meV_per_atom": 12, "magnetic_order": "none"}, "notes_on_the_results": {"notes": ["The undoped crystal's own electrons and holes change the coefficient by 10 μV/K or more up to 10²¹ per cm³ at 300 K, up to 10²¹ at 600 K and up to 10²¹ at 900 K, and the second set's often at heavier doping and lower temperature too. Those values hang on the overlap, and on giving electrons and holes the same relaxation time. HSE06 gives these bands no gap.", "The bands have an overlap of 0.77 eV, against an overlap of 0.79 eV without spin–orbit coupling. A narrow gap or an overlap can change much with the method, and these results with it.", "Within 0.3 eV of their bottom, the conduction bands have minima at M (one valley, with one spin), at M (3 valleys, with one spin) and at a point near k = (0.19, 0.18, 0) (6 valleys, with one spin, 0.03 eV higher). Here k is in the reciprocal axes of the conventional cell. Valleys with a barrier of under 15 meV between them count as one. Where the coupling parts the spins, a valley that is named for a point may lie beside it.", "BoltzTraP2 interpolated the bands from 690 k-points that symmetry leaves distinct, and misses further points in and around the overlap by about 1 meV.", "If the real crystal has a gap, even HSE06 may leave it too narrow or closed, since the structure was relaxed without one, which can move the bonds that set it.", "The undoped values hang on the overlap, and the coefficient above all on the assumption that electrons and holes have the same relaxation time. At 300, 600 and 900 K the two sets disagree even in its sign, so the bands alone don't settle it.", "The highest power factor is sought among the dopings of 10¹⁷ to 10²¹ per cm³ that give the coefficient the carriers' own sign, and leave the Fermi level within 0.5 eV of the overlap. At 600 and 900 K it is still rising at one of those limits. At 300, 600 and 900 K its coefficient is under 100 μV/K in size, so the carriers' own conduction of heat would leave a poor thermoelectric.", "The remaining notes are on the crystal's structure and ground state.", "The crystal lies 12 meV per atom above another structure of this formula, one from our own calculations in space group P6_3mc."]}, "run_times": {"this_property": ["r²SCAN+SOC single point with band energies, 4 runs (6 atoms, 600 k-points): from 29 s (bands at 48 k-points) to 84 s (bands at 251 k-points) on 16 vCPUs (AMD EPYC), summing to 3.3 min.", "BoltzTraP2, band interpolation and Boltzmann transport (6 atoms, 20 bands, 690 irreducible k-points): 72 s on 4 vCPUs (AMD EPYC).", "BoltzTraP2, band interpolation and search for valleys (6 atoms, 20 bands, 690 irreducible k-points): 49 s on 4 vCPUs (AMD EPYC).", "Together these used 61 vCPU-minutes."]}}